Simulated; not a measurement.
{"formula": "AgZnNiF6", "space_group": "C2/c", "property": "magnetic ground state among collinear orders", "method": {"name": "r²SCAN+U (U = 2.4 eV on Ni)", "program": "dft", "known_error": "On oxides and halides with a U in our tests, it told rightly whether a magnet has a net moment or is an antiferromagnet in 158 of 184, missed measured ordered moments by 0.3 μB on average, and gave an order to 10 of 11 that really have none. Its competing phases and elements may have used one too. Put on one zero, their energies agreed within 0.13 meV per atom in nine of ten, but about one magnetic run in fifty ended in another state."}, "notes": ["The moments are spins alone, and a site's is that within a sphere whose radius is about 0.4 of its atom's shortest bond.", "A label such as F2 counts that element's sites, in the structure's order."], "caution": "Some of these results are doubtful; see the notes after them.", "structure": {"cell": {"a": 5.152, "b": 9.213, "c": 9.528, "beta": 91.56}, "sites": [["Ag", "4a", 0, 0, 0], ["Zn", "4e", 0, 0.3167, 0.25], ["Ni", "4e", 0, 0.6482, 0.25], ["F", "8f", 0.1596, 0.4864, 0.363], ["F", "8f", 0.1832, 0.1534, 0.3682], ["F", "8f", 0.1872, 0.2013, 0.8585]], "relaxed_in": "r²SCAN+U (U = 2.4 eV on Ni)", "starting_structure": "a calculated one from the Alexandria database"}, "values": {"magnetic_order": "ferrimagnetic", "kind_of_order_is_decided_in_this_method": false, "net_moment_μB_per_formula_unit": 1.0, "magnetisation_T": 0.1, "site_moments_μB": {"Ag": -0.56, "Ni": 1.69, "F2": -0.06, "F1": -0.05}, "list_of_orders": [{"order": "the ground state's order (spins opposed in all of the Ag–Ni pairs at 3.83 Å, none of the Ag–Ag pairs at 4.69 Å and none at 5.24 Å)", "energy_meV_per_magnetic_atom": -35}, {"order": "spins opposed in half of the Ag–Ni pairs at 3.83 Å, none of the Ag–Ag pairs at 4.69 Å and none at 5.24 Å", "energy_meV_per_magnetic_atom": -17.1}, {"order": "spins opposed in 2/3 of the Ag–Ni pairs at 3.83 Å, none of the Ag–Ag pairs at 4.69 Å and 2/3 at 5.24 Å", "energy_meV_per_magnetic_atom": -10.7}, {"order": "parallel spins", "energy_meV_per_magnetic_atom": 0}]}, "ground_state": {"method": "r²SCAN+U", "program": "dft", "energy_above_hull_meV_per_atom": 32}, "notes_on_the_results": {"notes": ["By their coarse meshes of k-points, the list's energies can be several meV off.", "The crystal's relaxation began in space group P-31c with 18 atoms in the primitive cell, and didn't keep that symmetry.", "The magnetic order is undecided, since the lowest states are too close to rank with confidence. One of them has opposed spins and no net moment, and the values are for another. Spins are opposed in all of the Ag–Ni pairs at 3.72 Å and in all at 3.81 Å.", "This is the lowest state found from 13 collinear starts. The list's distances and energies, per Ag or Ni atom, are from rougher runs with fewer k-points, on the structure to which parallel spins first relaxed. With the two compared states relaxed and with the full k-points, this state lies 37 meV per Ag or Ni atom below parallel spins. The gap depends on the order: in r²SCAN+U and on the same k-points, another state, with opposed spins and no net moment, has a gap that is 0.15 eV wider. The list leaves out further states, from −8.2 up.", "The starting structure's symmetry leaves electrons in a partly filled degenerate level, which this order's lower symmetry splits. Parallel spins weren't found with it split alike, so the difference between the two isn't a coupling of spins alone.", "The crystal has moments on Ag, which has no U, and in our tests on such compounds the gap in r²SCAN+U was typically a third of HSE06's."]}}